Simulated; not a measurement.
{"formula": "La2PdAl7", "space_group": "P-4m2", "property": "plasma frequency and Fermi velocity", "method": {"name": "r²SCAN", "program": "The DFT code and BoltzTraP2 26.3.1", "known_error": "In our tests on 28 metals, its plasma frequencies missed the measured ones by 13% in the median and were mostly too high, most of all in the magnets Fe and FeSn, at 1.7 and 2.6 times the measured."}, "notes": ["BoltzTraP2 interpolated the bands from 654 irreducible k-points. The sums over the Fermi surface are at 300 K, without spin–orbit coupling. The plasma frequency is Drude's, unscreened. All electrons are taken to have one mean free path λ, which isn't calculated. Correlations that make electrons heavier are left out."], "structure": {"cell": {"a": 4.334, "c": 11.001}, "sites": [["La", "2g", 0, 0.5, 0.25], ["Pd", "1a", 0, 0, 0], ["Al", "1b", 0.5, 0.5, 0], ["Al", "1c", 0.5, 0.5, 0.5], ["Al", "1d", 0, 0, 0.5], ["Al", "2g", 0, 0.5, 0.641], ["Al", "2g", 0, 0.5, 0.8757]], "relaxed_in": "r²SCAN", "starting_structure": "a calculated one from the Alexandria database"}, "values": {"plasma_frequency_eV": 2.92, "rms_fermi_velocity_1e5_m_per_s": 4.61, "resistivity_times_mean_free_path_1e-16_ohm_m2": 27.9, "lowest_plasma_frequency_eV": 2.08, "highest_plasma_frequency_eV": 3.25, "resistivity_times_mean_free_path_along_best_axis_1e-16_ohm_m2": 22.8, "resistivity_times_mean_free_path_along_worst_axis_1e-16_ohm_m2": 51.1}, "ground_state": {"method": "r²SCAN", "program": "dft", "energy_above_hull_meV_per_atom": 54, "magnetic_order": "none"}, "notes_on_the_results": {"notes": ["The plasma frequency is 3.25 eV in the ab plane and 2.08 along c, with a root mean square of 2.92. On their own k-mesh, these sums have 0.32 states per eV and atom at the Fermi level.", "The resistivity times λ is 22.8 × 10⁻¹⁶ Ω m² in the ab plane and 51.1 along c, with a harmonic mean of 27.9.", "The remaining notes are on the crystal's structure and ground state.", "The crystal lies 54 meV per atom above another structure of this formula, one built by analogy with a form of La₂NiAl₇, in space group I4_1md."]}, "run_times": {"this_property": ["r²SCAN single point with band energies (10 atoms, 256 k-points, bands at 50 k-points): 20 s on 4 vCPUs (AMD EPYC).", "r²SCAN single point with band energies, 6 runs (10 atoms, 256 k-points): from 9 s (bands at 105 k-points) to 21 s (bands at 654 k-points) on 16 vCPUs (AMD EPYC), summing to 87 s.", "BoltzTraP2, band interpolation and Boltzmann transport, 4 runs (10 atoms, 5 bands): from 3 s (50 irreducible k-points) to 5 s (654 irreducible k-points) on 4 vCPUs (Intel Xeon), summing to 14 s.", "Together these used 25 vCPU-minutes."]}}